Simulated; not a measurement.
{"material": "amorphous SiO₂/largely crystalline HfO₂ with an oxide layer of 75% Ho and 25% Ge", "family": "dipole layers between amorphous silica and largely crystalline hafnia", "design": {"dopant": "Ho", "codopant": "Ge", "share": 25}, "added_cations_1e14_per_cm2": {"Ge": 1.81, "Ho": 5.44}, "method": "Learned potentials made this structure. NEP89 quenched the two films, and PET-MAD relaxed them, and then, with every mass set to 25 u, melted the middle of the stack at 5000 K, held it at 3200 K for 4.5 ps, cooled it to 1400 K in 9 ps and then to 100 K, and relaxed it. r²SCAN in our DFT code at 500 eV (PAW, Γ point, dipole correction) then relaxed it for up to 12 steps, towards 0.12 eV/Å. Atoms tagged 0 stayed where the potentials put them, and those tagged 2 moved as one body. The undoped stacks' and crystalline oxides' values were calculated beforehand in our DFT code, with the same PAW files. A threshold shift is the vacuum step of a blank, which is the same stack with a layer of HfO₂, less this stack's. The learned potential is poor for open 4f shells, so it melted Y in place of Ho, and only the DFT relaxation tells the two apart. There Ho is trivalent, with its 4f electrons held in the core, so their levels are left out of the gap.", "check_against_measurements": "This method missed its check: for six elements, differences between mean shifts were 0.32 V off, where 0.25 was allowed and predicting no change gives 0.44. That supports a large change's direction, and not its size. The other quantities are unchecked. No measured shift was compared for Ge. No measured shift was compared for Ho.", "limits": "There is no silicon channel, gate metal or fixed charge, and the layer was put at the interface by hand. The potentials have no explicit long-range electrostatics. PET-MAD's energies favour large dipoles more than r²SCAN's do, so it probably exaggerates differences between layers. The slab's free faces can set its gap. The melt's height is fixed by an assumed volume for each oxide, which the added thickness mostly repeats.", "note": "This is one small glass. Its step scatters from glass to glass by 0.6 to 1.2 V, depending on the layer, so only the mean of many is a prediction. A state's shares are as our DFT code divides it among the atoms, and another division would give other shares.", "caution": "Some of these results are doubtful; see the notes after them.", "zero_of_the_shifts": "The blank only adds HfO₂ to HfO₂, which should shift nothing, yet its vacuum step lies 0.26 ± 0.05 V from that of the stack with no layer, for an unknown cause. So the zero of these shifts is unsure by about that much, and those from the blank were mostly more negative than the measured ones.", "threshold_shift_of_all_cells_V": {"mean": -0.332, "standard_error": 0.077, "cells": 127, "mean_from_the_stack_with_no_layer": -0.067}, "r2SCAN": {"vacuum_step_hafnia_less_silica_eV": -0.92, "slab_gap_eV": 4.144, "highest_filled_state_shares": {"O": 0.95, "Si": 0.0, "Hf": 0.05, "Ho": 0.0, "Ge": 0.0}, "lowest_empty_state_shares": {"O": 0.5, "Si": 0.03, "Hf": 0.33, "Ho": 0.06, "Ge": 0.09}, "threshold_shift_V": -0.6, "largest_force_left_eV_per_angstrom": 0.058, "dopants": {"Ge": {"effective_coordination_number": 3.92, "oxygen_bond_angstrom": 1.761, "share_of_its_oxygens_on_Si": 0.38, "share_of_its_oxygens_on_Hf": 0.62}, "Ho": {"effective_coordination_number": 4.99, "oxygen_bond_angstrom": 2.227, "share_of_its_oxygens_on_Si": 0.5, "share_of_its_oxygens_on_Hf": 0.62}}, "Si_O_Si_bridges": 40, "oxygens_on_one_Si": 16, "O_O_bonds": 0}, "structure_from_the_learned_potentials": {"cell_angstrom": [10.5, 10.5, 29.0], "elements": "O Si O Si O O O Si O O Si Si O O Si Si O Si O Si O O O O O O Si O O Si Si O Si O O O O O O O O O Si O Si Si Si Si O O O O O O O O Si Si O O O O Si Si O O Si O O O O Si O O Hf O Hf O O O O O O O Hf Hf O Hf O O O O O O O O O O O Hf O Hf O O O Hf Hf O Hf O Hf O O O O Hf O O O O O Hf Hf Hf O Hf O Hf O O O O O Hf Hf O Hf Hf Hf O Hf O Hf O O Ho Ho O Ho Ho O Ge O O Ho O O Ho O Ge O O O O O", "tags": "100110101110011100010110001110011100100000011001011110001000101100111110121121111111111222122111222222212111222122212121222111112221211222211122111111111111111111111", "positions_angstrom": [[8.723, 1.509, 15.459], [8.084, 5.656, 6.435], [2.458, 1.23, 7.631], [2.032, 0.39, 11.67], [3.971, 5.839, 9.697], [4.621, 7.228, 5.34], [4.676, 3.358, 11.268], [8.967, 0.831, 7.019], [5.284, 9.073, 12.954], [5.676, 8.654, 10.527], [3.365, 3.231, 12.208], [7.81, 8.662, 6.636], [7.625, 8.585, 8.27], [8.047, 7.075, 10.289], [2.581, 5.152, 10.264], [6.727, 9.326, 9.407], [8.011, 5.58, 8.063], [2.859, 3.557, 5.602], [8.404, 7.239, 6.108], [9.639, 7.245, 14.228], [5.014, 1.647, 7.078], [9.893, 9.583, 10.712], [2.624, 1.845, 12.08], [6.356, 9.006, 6.004], [0.539, 3.223, 7.8], [4.599, 8.04, 7.803], [5.82, 2.165, 11.048], [10.067, 4.097, 12.998], [8.085, 7.101, 14.632], [5.016, 5.669, 5.754], [3.93, 6.607, 8.23], [7.582, 10.384, 10.281], [1.215, 7.356, 9.054], [2.309, 3.645, 9.579], [9.648, 1.973, 6.07], [4.716, 5.544, 7.332], [1.294, 0.693, 10.245], [10.43, 6.488, 8.787], [6.643, 5.344, 5.67], [5.637, 10.237, 8.593], [2.336, 6.854, 7.987], [2.965, 3.714, 7.213], [6.07, 1.26, 8.225], [6.751, 2.635, 12.268], [4.832, 9.686, 11.566], [10.417, 3.417, 6.281], [4.815, 8.59, 6.274], [8.663, 10.249, 11.558], [9.85, 0.458, 8.314], [1.122, 10.483, 12.93], [9.048, 1.174, 12.15], [3.186, 9.719, 11.452], [1.705, 6.545, 10.435], [3.967, 4.629, 5.007], [7.546, 1.38, 7.577], [0.984, 8.976, 8.879], [9.662, 0.863, 16.548], [3.644, 0.997, 6.489], [3.87, 9.921, 6.059], [9.304, 4.615, 6.05], [3.84, 3.584, 13.7], [1.226, 3.705, 5.298], [8.919, 6.083, 9.374], [9.256, 5.184, 12.078], [8.76, 9.914, 6.231], [3.258, 1.998, 5.242], [0.192, 10.231, 9.49], [9.321, 9.881, 17.087], [6.124, 2.277, 9.483], [9.442, 4.94, 10.484], [8.094, 9.227, 12.618], [2.073, 2.758, 8.166], [6.675, 2.8, 18.381], [3.185, 9.015, 22.171], [6.883, 1.172, 19.794], [8.435, 7.727, 20.283], [1.433, 7.901, 22.457], [6.919, 7.359, 18.081], [1.31, 7.538, 20.279], [8.737, 10.386, 19.814], [9.756, 6.67, 12.667], [10.459, 4.64, 18.934], [2.974, 6.06, 15.039], [6.81, 4.147, 14.782], [3.083, 1.44, 19.83], [3.662, 6.339, 16.88], [8.482, 2.389, 20.283], [10.184, 10.488, 23.56], [8.432, 4.086, 23.986], [4.931, 4.085, 23.993], [1.998, 5.807, 17.711], [8.435, 1.28, 23.934], [1.436, 9.34, 23.983], [3.585, 2.875, 18.244], [4.898, 7.829, 20.347], [1.348, 2.432, 20.409], [10.183, 9.016, 22.17], [8.432, 9.338, 23.985], [4.933, 6.528, 23.936], [3.185, 5.235, 23.562], [10.18, 1.238, 21.975], [3.185, 10.485, 23.562], [1.43, 6.529, 23.928], [9.702, 1.837, 17.914], [1.429, 1.281, 23.932], [0.056, 0.936, 19.82], [8.677, 3.667, 18.621], [10.23, 8.722, 14.483], [6.684, 10.486, 23.562], [3.186, 3.766, 22.171], [8.432, 2.65, 22.46], [9.849, 7.17, 18.018], [6.679, 3.766, 22.172], [3.185, 1.239, 21.98], [4.934, 9.336, 23.989], [0.214, 5.482, 17.02], [6.678, 6.489, 21.98], [5.234, 4.98, 19.716], [6.681, 9.017, 22.17], [4.03, 10.298, 19.194], [10.183, 6.488, 21.975], [8.432, 7.901, 22.459], [6.682, 5.234, 23.564], [2.334, 2.028, 16.711], [5.034, 2.176, 20.278], [10.077, 6.424, 19.876], [1.259, 3.705, 15.972], [3.017, 8.61, 19.811], [1.436, 4.087, 23.985], [3.184, 6.489, 21.978], [4.937, 1.279, 23.938], [1.606, 10.208, 20.23], [8.435, 6.527, 23.929], [5.85, 4.382, 13.171], [6.495, 6.497, 19.885], [10.184, 3.764, 22.17], [4.933, 7.898, 22.461], [1.435, 2.65, 22.458], [10.184, 5.235, 23.559], [5.294, 6.25, 13.023], [8.302, 8.892, 18.471], [3.383, 8.094, 17.937], [4.932, 2.648, 22.462], [6.682, 1.24, 21.978], [3.787, 0.878, 16.226], [4.749, 9.673, 17.156], [8.53, 2.545, 13.636], [2.541, 9.064, 14.943], [3.997, 7.744, 14.038], [7.003, 5.937, 16.13], [6.65, 10.207, 18.359], [5.123, 3.72, 18.528], [0.71, 0.689, 15.742], [2.502, 4.602, 11.842], [7.091, 7.435, 12.229], [5.106, 4.915, 17.132], [8.715, 4.722, 16.906], [1.541, 4.734, 14.103], [1.64, 1.164, 18.27], [1.071, 9.822, 14.559], [7.655, 5.14, 12.384], [5.072, 7.641, 15.919], [8.122, 5.224, 19.757], [5.186, 0.735, 11.357], [0.1, 6.198, 15.086]]}, "structure_after_r2SCAN": {"cell_angstrom": [10.5, 10.5, 29.0], "elements": "O Si O Si O O O Si O O Si Si O O Si Si O Si O Si O O O O O O Si O O Si Si O Si O O O O O O O O O Si O Si Si Si Si O O O O O O O O Si Si O O O O Si Si O O Si O O O O Si O O Hf O Hf O O O O O O O Hf Hf O Hf O O O O O O O O O O O Hf O Hf O O O Hf Hf O Hf O Hf O O O O Hf O O O O O Hf Hf Hf O Hf O Hf O O O O O Hf Hf O Hf Hf Hf O Hf O Hf O O Ho Ho O Ho Ho O Ge O O Ho O O Ho O Ge O O O O O", "tags": "100110101110011100010110001110011100100000011001011110001000101100111110121121111111111222122111222222212111222122212121222111112221211222211122111111111111111111111", "positions_angstrom": [[8.59, 1.149, 15.433], [8.084, 5.656, 6.435], [2.458, 1.23, 7.631], [1.977, 0.303, 11.67], [3.966, 5.817, 9.695], [4.621, 7.228, 5.34], [4.663, 3.219, 11.275], [8.967, 0.831, 7.019], [5.177, 8.854, 12.892], [5.627, 8.57, 10.467], [3.337, 3.132, 12.195], [7.81, 8.662, 6.636], [7.625, 8.585, 8.27], [8.037, 7.016, 10.293], [2.58, 5.122, 10.27], [6.696, 9.293, 9.406], [8.011, 5.58, 8.063], [2.859, 3.557, 5.602], [8.404, 7.239, 6.108], [9.571, 6.982, 14.218], [5.014, 1.647, 7.078], [9.841, 9.493, 10.682], [2.549, 1.767, 12.102], [6.356, 9.006, 6.004], [0.539, 3.223, 7.8], [4.599, 8.04, 7.803], [5.806, 2.015, 11.067], [9.961, 3.886, 12.952], [8.016, 6.848, 14.618], [5.016, 5.669, 5.754], [3.93, 6.607, 8.23], [7.532, 10.316, 10.335], [1.216, 7.354, 9.058], [2.312, 3.616, 9.582], [9.648, 1.973, 6.07], [4.716, 5.544, 7.332], [1.218, 0.664, 10.273], [10.43, 6.488, 8.787], [6.643, 5.344, 5.67], [5.637, 10.237, 8.593], [2.336, 6.854, 7.987], [2.965, 3.714, 7.213], [6.07, 1.26, 8.225], [6.758, 2.461, 12.272], [4.757, 9.551, 11.534], [10.417, 3.417, 6.281], [4.815, 8.59, 6.274], [8.624, 10.103, 11.59], [9.85, 0.458, 8.314], [1.093, 10.334, 12.927], [9.028, 0.996, 12.234], [3.122, 9.648, 11.371], [1.703, 6.515, 10.432], [3.967, 4.629, 5.007], [7.546, 1.38, 7.577], [0.984, 8.976, 8.879], [9.54, 0.474, 16.5], [3.644, 0.997, 6.489], [3.87, 9.921, 6.059], [9.304, 4.615, 6.05], [3.813, 3.451, 13.689], [1.226, 3.705, 5.298], [8.927, 6.048, 9.375], [9.194, 5.005, 12.031], [8.76, 9.914, 6.231], [3.258, 1.998, 5.242], [0.147, 10.199, 9.497], [9.212, 9.483, 17.029], [6.119, 2.221, 9.515], [9.424, 4.853, 10.432], [8.051, 9.035, 12.601], [2.073, 2.758, 8.166], [6.549, 2.379, 18.3], [3.055, 8.496, 22.128], [6.738, 0.74, 19.748], [8.307, 7.275, 20.24], [1.303, 7.382, 22.413], [6.828, 6.924, 18.03], [1.197, 7.062, 20.234], [8.625, 9.935, 19.76], [9.725, 6.457, 12.653], [10.354, 4.212, 18.863], [2.834, 5.841, 14.961], [6.816, 3.899, 14.716], [2.974, 1.01, 19.777], [3.549, 5.989, 16.799], [8.342, 1.936, 20.217], [10.054, 9.969, 23.516], [8.302, 3.567, 23.942], [4.801, 3.566, 23.949], [1.912, 5.389, 17.63], [8.305, 0.761, 23.891], [1.305, 8.821, 23.94], [3.489, 2.492, 18.194], [4.775, 7.354, 20.298], [1.22, 1.961, 20.369], [10.053, 8.496, 22.127], [8.302, 8.818, 23.942], [4.803, 6.009, 23.892], [3.055, 4.716, 23.518], [10.05, 0.719, 21.931], [3.055, 9.966, 23.519], [1.3, 6.01, 23.885], [9.598, 1.429, 17.871], [1.299, 0.762, 23.888], [-0.052, 0.48, 19.764], [8.56, 3.241, 18.564], [10.186, 8.453, 14.427], [6.553, 9.967, 23.518], [3.056, 3.247, 22.127], [8.302, 2.131, 22.416], [9.75, 6.758, 17.986], [6.549, 3.248, 22.128], [3.055, 0.72, 21.936], [4.804, 8.817, 23.945], [0.107, 5.085, 16.977], [6.548, 5.97, 21.936], [5.154, 4.551, 19.594], [6.551, 8.498, 22.126], [3.907, 9.856, 19.16], [10.053, 5.969, 21.932], [8.302, 7.382, 22.416], [6.552, 4.716, 23.52], [2.228, 1.661, 16.667], [4.917, 1.686, 20.251], [9.951, 5.974, 19.839], [1.161, 3.357, 15.851], [2.891, 8.163, 19.773], [1.306, 3.568, 23.942], [3.054, 5.97, 21.934], [4.807, 0.76, 23.894], [1.479, 9.743, 20.15], [8.304, 6.008, 23.886], [5.835, 4.201, 13.131], [6.394, 6.068, 19.838], [10.054, 3.245, 22.127], [4.803, 7.38, 22.417], [1.305, 2.131, 22.414], [10.054, 4.716, 23.515], [5.277, 6.063, 13.033], [8.2, 8.479, 18.424], [3.266, 7.694, 17.884], [4.802, 2.129, 22.419], [6.552, 0.722, 21.934], [3.676, 0.512, 16.209], [4.621, 9.3, 17.135], [8.475, 2.344, 13.707], [2.488, 8.808, 14.873], [3.959, 7.494, 14.031], [6.946, 5.644, 16.099], [6.524, 9.77, 18.311], [5.029, 3.346, 18.361], [0.593, 0.362, 15.716], [2.508, 4.535, 11.836], [7.014, 7.284, 12.19], [5.011, 4.544, 16.985], [8.593, 4.338, 16.865], [1.435, 4.486, 14.064], [1.553, 0.763, 18.213], [1.015, 9.559, 14.502], [7.587, 5.008, 12.293], [4.991, 7.317, 15.888], [8.021, 4.781, 19.713], [5.142, 0.606, 11.386], [-0.007, 5.898, 15.074]]}, "notes_on_the_results": {"known_limit": "Where our DFT code holds a lanthanide's 4f shell in the core, it uses pslibrary's PAW files with an added f projector. That projector was set by agreement with VASP, so a repeat in VASP isn't wholly independent. "}, "run_times": ["melt and quench of 2 cells with the learned potential PET-MAD, 64 runs (165 atoms): 2,125 to 6,753 s each on 4 vCPUs (AMD EPYC, Intel Xeon).", "r²SCAN relaxation in our DFT code, 128 runs (165 atoms): 125 to 867 s each on 16 vCPUs (AMD EPYC, Intel Xeon).", "HSE06 single point in our DFT code, 4 runs (165 atoms): 452 to 1,089 s each on 16 vCPUs (AMD EPYC, Intel Xeon)."]}